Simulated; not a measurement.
{"formula": "ZrMnSi2", "space_group": "Immm", "property": "surface energy and work function", "of": {"face": "(0 1 1)", "terminations": ["half a plane of Si, with Mn at 0.33 Å beneath it as cut", "half a plane of Si, with Zr at 0.29 Å beneath it as cut"]}, "method": {"name": "r²SCAN on a slab", "program": "dft", "known_error": "In our r²SCAN tests on four faces of Fe and Ni, work functions were 0.25 to 1.0 eV too low, and Fe's mean surface energy matched measurement; other magnets' are untested."}, "notes": ["The slab was started in the crystal's magnetic order, and no other was tried at the face.", "The surface stress is rough: in our test on one face of a metal, it went from 0.8 to 1.9 N/m with the mesh and the thickness.", "The moments are sizes, for each element's outermost atoms, however deep those lie. Each is within a sphere whose radius is about 0.4 of its atom's shortest bond, so a change in that bond at the face changes the value by that alone.", "The cut leaves half of one plane on each side, and a face that ends in a whole plane can have very different values.", "The slab's two sides differ, so its energy and stress are their means, and any pair of numbers is in the order of the terminations.", "The slab is bare and stoichiometric. A learned potential (PET-OMat) chose its cut and starting positions, from which r²SCAN relaxed it, with its middle held. A reconstruction may have been missed, and no other thickness was tried.", "The remaining notes are on the crystal's structure and ground state.", "r²SCAN can give a metal moments that are too large, or that the real one lacks, and can choose the wrong order."], "structure": {"cell": {"a": 5.163, "b": 7.913, "c": 17.412}, "sites": [["Zr", "4i", 0, 0, 0.1408], ["Zr", "8l", 0, 0.2571, 0.4055], ["Mn", "4g", 0, 0.2518, 0], ["Mn", "8k", 0.25, 0.25, 0.25], ["Si", "4e", 0.2593, 0, 0], ["Si", "4f", 0.2601, 0.5, 0], ["Si", "4i", 0, 0, 0.2977], ["Si", "4j", 0.5, 0, 0.2117], ["Si", "8l", 0, 0.3518, 0.1384]], "relaxed_in": "r²SCAN", "starting_structure": "a measured one from the Crystallography Open Database", "slab": {"atoms": 96, "thickness_A": 14.4, "surface_cell": {"a": 5.16, "b": 19.13, "gamma": 90.0}}}, "values": {"mean_surface_energy_J_per_m2": 2.08, "work_function_eV": [4.32, 3.62], "mean_tensile_surface_stress_averaged_over_directions_N_per_m": 1.0, "outer_atoms_move_out_from_slab_middle_A": [{"Si": -0.03}, {"Si": -0.12}], "moment_within_spheres_of_topmost_atoms_μB": [{"Mn": 3.79}, {"Mn": {"least": 2.52, "greatest": 3.16}}], "their_moment_within_spheres_in_the_crystal_μB": [{"Mn": 2.45}, {"Mn": 2.25}]}, "ground_state": {"method": "r²SCAN", "program": "dft", "energy_above_hull_meV_per_atom": 8, "magnetic_order": "antiferromagnetic"}, "notes_on_the_results": {"notes": ["The cut breaks 15.2 Zr–Si (2.73 to 2.89 Å), 14.2 Mn–Si (2.38 to 2.54 Å), 8.1 Zr–Mn (3.03 to 3.06 Å), 6.1 Zr–Zr (3.29 to 3.32 Å) and 2.0 Si–Si (2.35 Å) bonds per nm², for the two new faces together.", "Another cut of this face gives 2.0 J/m², as the mean of its two sides."]}, "run_times": {"this_property": ["The learned potential PET-OMat, first guess at the structure, which DFT may not use (48 atoms): 10 s on 4 vCPUs (Intel Xeon).", "The learned potential PET-OMat, screening and relaxations of candidate slabs, 4 runs: from 2.6 min (at most 96 atoms, 1 face) to 3.9 min (at most 160 atoms, 5 faces) on 16 vCPUs, summing to 12 min.", "r²SCAN relaxation in a fixed cell (144 atoms, 10 k-points, spin-polarised, cell with vacuum, 6 steps): 6.3 min on 32 vCPUs (AMD EPYC).", "r²SCAN relaxation in a fixed cell, 4 runs (spin-polarised, cell with vacuum): from 4.0 min (48 atoms, 35 k-points, 7 steps) to 8.8 min (96 atoms, 14 k-points, 6 steps) on 16 vCPUs (AMD EPYC), summing to 26 min.", "r²SCAN single point, 6 runs (spin-polarised): from 2.8 min (48 atoms, 297 k-points) to 11 min (144 atoms, 21 k-points, cell with vacuum) on 16 vCPUs (AMD EPYC), summing to 34 min.", "r²SCAN single point (48 atoms, 357 k-points, spin-polarised): 3.2 min on 16 vCPUs (AMD EPYC).", "r²SCAN single point (48 atoms, 308 k-points, spin-polarised): 7 s on one H100 GPU.", "Together these used 23 vCPU-hours and 7 s of an H100.", "These runs were for 5 cuts of its faces together."]}}